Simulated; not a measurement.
{"formula": "CaNiRhP2", "space_group": "I-4m2", "property": "magnetic ground state among collinear orders", "method": {"name": "r²SCAN", "program": "dft", "known_error": "On metals of V to Ni other than oxides and halides in our tests, it told rightly whether a magnet has a net moment or is an antiferromagnet in 82 of 96, made strong magnets' net moments 14% too large on average, and gave moments to 13 of 22 that have no magnetic order. Its competing phases and elements may have used any of our builds. Put on one zero, their energies agreed within 0.13 meV per atom in nine of ten, but about one magnetic run in fifty ended in another state."}, "notes": ["The moments are spins alone, and a site's is that within a sphere whose radius is about 0.4 of its atom's shortest bond.", "Plain r²SCAN's moments in the antiferromagnetic metals that we tested were about right where the measured ones are large, but 1 to 2 μB too high where those are about 2 μB or less. Plain r²SCAN also gives moments, small or large, to many metals that have no magnetic order."], "caution": "Some of these results are doubtful; see the notes after them.", "structure": {"cell": {"a": 3.942, "c": 9.593}, "sites": [["Ca", "2a", 0, 0, 0], ["Ni", "2c", 0, 0.5, 0.25], ["Rh", "2d", 0, 0.5, 0.75], ["P", "4e", 0, 0, 0.3827]], "relaxed_in": "r²SCAN", "starting_structure": "a calculated one from the Open Quantum Materials Database"}, "values": {"magnetic_order": "antiferromagnetic", "kind_of_order_is_decided_in_this_method": false, "net_moment_μB_per_formula_unit": 0.0, "site_moments_μB": {"Ni": [0.37, -0.37], "Rh": [0.22, -0.22]}, "list_of_orders": [{"order": "the ground state's order (spins opposed in all of the Ni–Rh pairs at 4.77 Å)", "energy_meV_per_magnetic_atom": -0.7}, {"order": "parallel spins (0.2 μB on Ni and 0.1 μB on Rh)", "energy_meV_per_magnetic_atom": 0}, {"order": "no moments", "energy_meV_per_magnetic_atom": 0.1}]}, "ground_state": {"method": "r²SCAN", "program": "dft", "energy_above_hull_meV_per_atom": 58}, "notes_on_the_results": {"notes": ["By their coarse meshes of k-points, the list's energies can be several meV off.", "The magnetic order is undecided, since the lowest states are too close to rank with confidence. One of them has a net moment of 0.3 μB per formula unit, and the values are for another. Spins are parallel out to 3.94 Å, and opposed in all of the Ni–Rh pairs at 4.80 Å and in all of the Ni–Ni pairs at 5.55 Å. The spins form alternating (001) layers, 4.8 Å apart. DFT often gives a metal weak moments that the real one lacks, so this one's may not be real.", "This is the lowest state found from five collinear starts. The list's distances and energies, per Ni or Rh atom, are from rougher runs with fewer k-points, on the structure relaxed from parallel spins. With the two compared states relaxed and with the full k-points, this state lies 1.5 meV per Ni or Rh atom below parallel spins."]}}